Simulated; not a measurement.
{"formula": "SrPdAsO6", "space_group": "P312", "property": "phonon spectrum", "method": {"name": "harmonic phonons by finite displacements in r²SCAN", "program": "The DFT code for the forces and phonopy 4.13 for the interpolation, with our own scripts for the force constants and sums", "known_error": "In our tests on crystals that r²SCAN makes magnetic metals, the highest optical frequency at Γ, without any longitudinal shift, was typically 4% from the measured one and at worst 19% (12 crystals), but it gave a stable ferromagnet (hcp Co) a large imaginary mode in two programs."}, "notes": ["The force constants are from frozen waves at 4 distinct wavevectors, on a superlattice that is at least 10 Å across.", "The electrons are smeared by 0.15 eV, which weakens any anomaly that comes from the Fermi surface.", "The sums over the modes are given whether or not the crystal survives to each temperature, and leave out anharmonicity, thermal expansion, the electrons' part and the spins' part.", "The k-points can move a metal's low modes far: in our tests a denser mesh raised one by half in one metal, and made a large imaginary one real in another.", "The spectrum is that of this magnetic state, and weak moments that the real metal lacks could hide an instability.", "An instability that the Fermi surface causes between the calculated wavevectors could be missed, as could a weak one to a uniform strain.", "The Debye temperature is that of a Debye spectrum with the same mean frequency, and can lie far from the usual one, which rests on the sound waves.", "The dispersion's lines are in the reciprocal axes of the conventional cell, and run from Γ up to the wave that doubles the primitive cell. A point with * is interpolated, which is least sure for the lowest branches, and can make a real mode imaginary.", "The remaining notes are on the crystal's structure and ground state.", "Without a U, r²SCAN can turn an insulating oxide or halide with moments into a metal.", "r²SCAN can give a metal moments that are too large, or that the real one lacks, and can choose the wrong order."], "caution": "Some of these results are doubtful; see the notes after them.", "values": {"has_imaginary_modes": false, "highest_frequency_cm-1": 694, "optical_frequencies_at_gamma_cm-1": [124, 124, 151, 216, 228, 228, 255, 301, 301, 304, 332, 332, 439, 439, 522, 522, 553, 553, 569, 615, 627, 675, 675, 687], "frequencies_at_zone_boundary_cm-1": {"L": [58, 86, 105, 127, 128, 154, 203, 216, 220, 253, 253, 274, 303, 340, 344, 473, 490, 514, 520, 564, 570, 593, 608, 614, 666, 673, 685], "A": [66, 66, 106, 107, 107, 143, 218, 218, 218, 259, 294, 308, 308, 333, 333, 445, 445, 524, 524, 559, 559, 579, 609, 657, 665, 670, 670], "M": [68, 84, 106, 125, 134, 145, 203, 211, 218, 255, 256, 278, 304, 337, 339, 471, 488, 512, 519, 569, 577, 581, 600, 624, 667, 674, 683]}, "dispersion_cm-1": {"(ζ, 0, 0)": {"ζ = 0": [0, 0, 0, 124, 124, 151, 216, 228, 228, 255, 301, 301, 303, 332, 332, 439, 439, 522, 522, 553, 553, 569, 615, 627, 675, 675, 687], "ζ = 1/4*": [44, 69, 105, 115, 142, 144, 184, 225, 225, 248, 277, 296, 305, 335, 337, 458, 463, 516, 520, 557, 567, 574, 616, 621, 672, 674, 684], "ζ = 1/2": [68, 84, 106, 125, 134, 145, 203, 211, 218, 255, 256, 278, 304, 337, 339, 471, 488, 512, 519, 569, 577, 581, 600, 624, 667, 674, 683]}, "(ζ, ζ, 0)": {"ζ = 0": [0, 0, 0, 124, 124, 151, 216, 228, 228, 255, 301, 301, 303, 332, 332, 439, 439, 522, 522, 553, 553, 569, 615, 627, 675, 675, 687], "ζ = 1/3*": [87, 95, 117, 121, 122, 146, 203, 211, 214, 249, 251, 291, 316, 317, 338, 470, 494, 513, 530, 552, 579, 591, 598, 626, 666, 675, 682], "ζ = 1/2": [68, 84, 106, 125, 134, 145, 203, 211, 218, 255, 256, 278, 304, 337, 339, 471, 488, 512, 519, 569, 577, 581, 600, 624, 667, 674, 683]}, "(0, 0, ζ)": {"ζ = 0": [0, 0, 0, 124, 124, 151, 216, 228, 228, 255, 301, 301, 303, 332, 332, 439, 439, 522, 522, 553, 553, 569, 615, 627, 675, 675, 687], "ζ = 1/4*": [41, 44, 71, 117, 118, 149, 217, 222, 224, 256, 299, 305, 305, 331, 334, 440, 443, 520, 526, 556, 557, 574, 612, 638, 672, 673, 681], "ζ = 1/2": [66, 66, 106, 107, 107, 143, 218, 218, 218, 259, 294, 308, 308, 333, 333, 445, 445, 524, 524, 559, 559, 579, 609, 657, 665, 670, 670]}}, "density_of_states": {"bin_width_cm-1": 40, "percent_of_modes": [0, 4, 9, 8, 4, 8, 8, 7, 7, 0, 0, 5, 6, 6, 9, 7, 8, 3]}, "mean_frequency_cm-1": 371, "mean_frequency_by_element_cm-1": {"Sr": 121, "Pd": 262, "As": 257, "O": 450}, "debye_temperature_of_the_mean_frequency_K": 712, "widest_gap_cm-1": 92, "branch_groups": [{"branches": 15, "range_cm-1": [0, 346], "kinetic_energy_percent": {"O": 46, "Sr": 20, "As": 18, "Pd": 17}}, {"branches": 2, "range_cm-1": [438, 497], "kinetic_energy_percent": {"O": 97}}, {"branches": 2, "range_cm-1": [512, 530], "kinetic_energy_percent": {"O": 92}}, {"branches": 5, "range_cm-1": [550, 657], "kinetic_energy_percent": {"O": 90}}, {"branches": 3, "range_cm-1": [664, 694], "kinetic_energy_percent": {"O": 97}}], "zero_point_energy_meV_per_atom": 69.0, "vibrational_free_energy_meV_per_atom": {"50 K": 69, "100 K": 67, "200 K": 58, "298 K": 42, "600 K": -43, "1000 K": -211}, "vibrational_entropy_J_per_K_mol_atoms": {"50 K": 1.4, "100 K": 4.9, "200 K": 12.5, "298 K": 19.1, "600 K": 33.9, "1000 K": 46.0}, "isochoric_heat_capacity_J_per_K_mol_atoms": {"50 K": 3.0, "100 K": 7.6, "200 K": 14.5, "298 K": 18.7, "600 K": 23.0, "1000 K": 24.2}, "isochoric_specific_heat_at_298_K_J_per_g_K": 0.46, "mean_on_site_force_constant_N_per_m": {"Sr": 87, "Pd": 603, "As": 386, "O": 222}, "rms_displacement_along_one_axis_at_298_K_Å": {"Sr": 0.09, "Pd": 0.066, "As": 0.071, "O": 0.089}, "rms_displacement_along_one_axis_at_0_K_Å": {"Sr": 0.042, "Pd": 0.031, "As": 0.036, "O": 0.056}, "rms_displacement_by_axis_at_298_K_Å": {"Sr": {"c": 0.076, "perpendicular to c": 0.095}, "Pd": {"c": 0.073, "perpendicular to c": 0.062}, "As": {"c": 0.078, "perpendicular to c": 0.067}, "O": {"c": 0.093, "perpendicular to c": 0.088}}}, "structure": {"cell": {"a": 5.03, "c": 5.432}, "sites": [["Sr", "1a", 0, 0, 0], ["Pd", "1d", "1/3", "2/3", 0.5], ["As", "1f", "2/3", "1/3", 0.5], ["O", "6l", 0.3853, 0.0206, 0.6939]], "relaxed_in": "r²SCAN", "starting_structure": "a calculated one from the Alexandria database"}, "ground_state": {"method": "r²SCAN", "program": "dft", "energy_above_hull_meV_per_atom": 96, "magnetic_order": "ferromagnetic", "kind_of_order_is_decided_in_this_method": false}, "notes_on_the_results": {"notes": ["The zone's boundary is listed only where a wave doubles the cell. The softest mode there has 33% of its kinetic energy on Sr, 28% on O, 22% on Pd and 17% on As, and moves the atoms mostly perpendicular to c.", "It's calculated as a metal, without LO–TO splitting, so if the real crystal has a gap, the top of each band of modes may be too low.", "The forces are those of its calculated ferromagnetic order at 0 K.", "The remaining notes are on the crystal's structure and ground state.", "The magnetic order is undecided, since the lowest states are too close to rank with confidence.", "The Pd ions lie on a symmetry axis and, by a rough count from the net moment, may have their d level partly filled. Uniform strains that split it led to no clearly lower state, but no run started from a Jahn–Teller distortion that alternates from ion to ion. So r²SCAN could have missed a gap that needs such a distortion, or an order of the orbitals or charges."]}, "run_times": {"this_property": ["r²SCAN single point (9 atoms, 648 k-points, spin-polarised): 73 s on 4 vCPUs (Intel Xeon).", "r²SCAN single point, 46 runs (spin-polarised): from 17 s (9 atoms, 648 k-points) to 2.5 min (18 atoms, 324 k-points) on 16 vCPUs, summing to 57 min.", "phonopy, phonon spectrum and thermal properties from given force constants (9 atoms): 2 s on 4 vCPUs (AMD EPYC).", "phonopy, phonon density of states from given force constants (9 atoms): 2 s on 4 vCPUs (AMD EPYC).", "phonopy, phonon dispersion from given force constants (9 atoms): 2 s on 4 vCPUs (AMD EPYC).", "Together these used 15 vCPU-hours."]}}